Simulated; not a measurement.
{"formula": "TlVO(SO4)2", "space_group": "P2_12_12_1", "property": "self-trapping of a carrier as a small polaron", "of": {"carrier": "hole"}, "method": {"name": "r²SCAN supercell at one k-point, searched from several distortions in PBEsol, with the carrier's self-interaction avoided by taking its energy from an orbital of the distorted, neutral cell and its forces from a run with a twentieth of it, and corrected for the cell's size", "program": "VASP 6.6.1, with our DFT code for the permittivities, and pydefect 0.10.1 for the correction", "known_error": "In 34 cases in oxides and halides, of which only three were free holes, it agreed with measurement on whether a carrier traps itself."}, "notes": ["The values leave out spin–orbit coupling.", "The remaining notes are on the crystal's structure and ground state.", "The gap in r²SCAN is typically 20 to 30% too narrow, by our tests."], "values": {"trapping_energy_eV": null}, "structure": {"cell": {"a": 4.945, "b": 8.846, "c": 16.95}, "sites": [["Tl", "4a", 0.2254, 0.0865, 0.4446], ["V", "4a", 0.2471, 0.1692, 0.1918], ["S", "4a", 0.2436, 0.3755, 0.9255], ["S", "4a", 0.2467, 0.7706, 0.1991], ["O", "4a", 0.0214, 0.1928, 0.2855], ["O", "4a", 0.026, 0.9156, 0.6116], ["O", "4a", 0.0463, 0.3327, 0.7383], ["O", "4a", 0.0533, 0.5866, 0.3601], ["O", "4a", 0.2079, 0.2327, 0.6151], ["O", "4a", 0.2138, 0.5176, 0.4889], ["O", "4a", 0.2437, 0.336, 0.163], ["O", "4a", 0.2409, 0.7821, 0.445], ["O", "4a", 0.2459, 0.0828, 0.7371]], "relaxed_in": "r²SCAN", "starting_structure": "a calculated one from the Materials Cloud three-dimensional crystals database, as copied in the data set Massive Atomic Diversity"}, "ground_state": {"method": "r²SCAN", "program": "our DFT code", "energy_above_hull_meV_per_atom": 0, "magnetic_order": "none"}, "notes_on_the_results": {"notes": ["The supercell has 104 atoms, and its images lie 9.9 Å apart. In that cell, at one mean-value k-point, away from Γ, VASP relaxed six starting distortions with PBEsol, and then with r²SCAN the three lowest that stayed localised. In r²SCAN, at that k-point, the undistorted cell's highest filled orbital is 68% on O and 30% on Tl, counting only what lies within spheres about the atoms. The hole's level is the energy of the highest filled orbital of the distorted, neutral cell.", "Self-trapping energy: not settled, since from one starting structure its level reached the other band edge, which a semilocal gap puts too near, and the method can't follow it there. Another starting structure left the hole on a single Tl (one with 3 O neighbours), where it gains 0.71 eV over a free one at the valence-band top, so by this method the trapping energy is at least that.", "In that state its level lies 1.73 eV above the valence-band top. These numbers, and the structure below, are only for information and may be wrong.", "53% of its orbital is on one Tl, with 20% in all on two O nearby. The Tl's 3 bonds to O, of 2.70 to 2.93 Å, shorten by between 0.27 and 0.37 Å. The Tl moves 0.38 Å relative to those neighbours.", "These energies already include pydefect's correction for the cell's small size, mostly for the ions' polarisation beyond it. It lowers the hole's energy by 0.28 eV and deepens its level by 0.53 eV, but those parts depend on the supercell. The correction uses a high-frequency permittivity of 2.9 to 4.1 by axis, and a static permittivity of 7.6 to 19.0 by axis."]}, "run_times": {"this_property": ["Our DFT code, r²SCAN single point (52 atoms, 12 k-points): 31 s on 4 vCPUs (AMD EPYC).", "Our DFT code, r²SCAN single point (52 atoms, 60 k-points): 28 s on 16 vCPUs (AMD EPYC).", "Our DFT code, r²SCAN DFPT Γ-point phonons, permittivity and Born charges with their ground state (52 atoms, 24 k-points, further k-points of its own for the field's response): 8.4 min on 16 vCPUs (AMD EPYC).", "Our DFT code, r²SCAN DFPT Γ-point phonons with their ground state (52 atoms, 80 k-points): 15 min on 16 vCPUs (AMD EPYC).", "pydefect, finite-size charge corrections, 9 runs: 3 to 6 s each on 4 vCPUs (AMD EPYC), summing to 39 s."]}}